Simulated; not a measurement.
{"formula": "CaAgP", "space_group": "P-62m", "property": "point defect", "of": {"defect": "O on P's site", "site": ["P", "2d", "1/3", "2/3", 0.5]}, "method": {"name": "r²SCAN supercell at one k-point, searched from several starting structures in PBEsol, corrected for its size, and set against HSE06's band edges", "program": "VASP 6.6.1, with our DFT code for the band edges and the permittivity, and pydefect 0.10.1 for the correction", "known_error": "Twenty donors' levels were 0.15 eV from measured ones on average, but the seven deeper than 0.1 eV were 0.4 off and the worst 1.4; formation energies were 0.5 eV off for Schottky and Frenkel pairs, nearly all in halides, and a like calculation of neutral oxygen vacancies was 0.8 eV off; those tests had no host whose gap r²SCAN closes."}, "notes": ["Charges from +1 to −3 were calculated, in a supercell of 54 atoms whose images lie 10.9 Å apart. There, at one mean-value k-point, away from Γ, VASP relaxed 22 defect structures with PBEsol, and then, with r²SCAN, the best at each charge that the defect held. A relaxation stops, often at its first step in the second functional, once it is predicted to gain under 4 meV more in the first or 8 meV in the second, and that gain is counted. One that runs out of steps may have up to 50 meV left. The size correction (after Kumagai and Oba) uses a static permittivity of 18 to 25 by axis, from our DFT code's perturbation theory with r²SCAN. That functional gives this crystal next to no gap, so the permittivity is a rough one, from a coarse k-mesh that avoids the points of high symmetry. Of two sites it is on the one that is lowest at a charge of +1, by 0.12 eV in PBEsol. Its other charges were started only there, and on another site its levels may differ.", "O₂ is taken as no richer than at 1000 K and 1 bar, and all else is at 0 K."], "caution": "Some of these results are doubtful; see the notes after them.", "structure": {"cell": {"a": 7.031, "c": 4.184}, "sites": [["Ca", "3f", 0.4119, 0, 0], ["Ag", "3g", 0.7482, 0, 0.5], ["P", "1a", 0, 0, 0], ["P", "2d", "1/3", "2/3", 0.5]], "relaxed_in": "r²SCAN", "starting_structure": "a measured one from the Crystallography Open Database"}, "values": {"host_band_gap_eV": 0.15, "stable_charges": [1, 0], "transition_levels": [{"charges": "+1/0", "above_valence_band_eV": 0.15, "below_conduction_band_eV": 0.01, "kind": "shallow donor"}], "formation_energy_with_fermi_level_at_valence_band_top_eV": {"+1": 3.04, "0": 3.18}, "formation_energy_with_fermi_level_in_mid_gap_eV": 3.11, "growth_for_these_energies": {"favours_the_defect": "most", "chemical_potentials_from_elements_at_0_K_eV": {"O": -4.16, "P": -0.35}, "in_equilibrium_with": ["elemental Ag", "solid CaO from the Materials Project"]}}, "ground_state": {"method": "r²SCAN", "program": "our DFT code", "energy_above_hull_meV_per_atom": 0, "magnetic_order": "none"}, "notes_on_the_results": {"notes": ["Aligned by the mean electrostatic potential, HSE06's valence-band top lies 0.20 eV below r²SCAN's, and its conduction-band bottom 0.06 eV below r²SCAN's, whose gap is 0.01 eV with the supercell's settings. Since its bands meet or nearly do, r²SCAN's edges needn't be the same states as HSE06's, so whatever rests on them is rough. Unless it is said below, a deep level stays put while those edges move, so its depth changes by that edge's shift.", "The level (+1/0) is shallow: no deeper state of its electron was found by a search that began in PBEsol, and a hydrogen-like model with a calculated band mass of 0.18 free-electron masses binds it by under 0.01 eV.", "At a charge of +1, it has 3 Ca at 2.28 Å, where P had 3 Ag at 2.68 Å and 6 Ca at 2.98 Å (of which 3 Ca are now 3.63 Å away and 3 Ag are now 3.08 Å away), and lies 0.8 Å off the site.", "With the Fermi level at the valence-band top, the formation energy is 4.37 eV at a charge of −1, 5.21 eV at −2 and 6.34 eV at −3. By these runs those charges are never stable, and in a larger cell the defect may not keep them.", "With so narrow a gap in r²SCAN the bands are far from parabolic, so the band mass is rough, and so is a shallow level's depth. Only the nearest neighbours are listed, so longer bonds may be left out.", "The remaining notes are on the crystal's structure and ground state.", "The ground state's bands, in r²SCAN, touch or overlap only slightly, and that functional can close a real gap."]}, "run_times": {"this_property": ["Our DFT code, r²SCAN single point (9 atoms, 96 k-points): 9 s on 4 vCPUs (AMD EPYC).", "Our DFT code, HSE06 single point with band energies, 3 runs (9 atoms, 112 k-points): from 54 s (bands at 1 k-point) to 71 s (bands at 3 k-points) on 16 vCPUs (AMD EPYC), summing to 3.1 min.", "Our DFT code, r²SCAN single point with band energies (9 atoms, 112 k-points, bands at 4 k-points): 10 s on 4 vCPUs (AMD EPYC).", "Our DFT code, r²SCAN DFPT permittivity and Born charges with their ground state (9 atoms, 54 k-points): 4.7 min on 4 vCPUs (AMD EPYC).", "Our DFT code, r²SCAN DFPT Γ-point phonons with their ground state (9 atoms, 54 k-points): 16 min on 4 vCPUs (AMD EPYC).", "pydefect, finite-size charge corrections, 26 runs: 2 to 3 s each on 4 vCPUs, summing to 61 s.", "Its runs, timed or not, include those on the perfect crystal, and any on an element, but not those behind its hull of competing phases."]}}